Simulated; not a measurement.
{"formula": "LiAlSi2O6", "space_group": "C2/c", "property": "relaxed structure and ground state", "method": {"name": "r²SCANh", "program": "dft", "in_general": "The crystal is relaxed with density functional theory in a plane-wave PAW code, using r²SCANh, a hybrid of r²SCAN with a tenth of exact exchange, with spin. DFT starts from a learned potential's guess (PET-MAD or PET-OMat) where that lies near the starting structure, and from the starting structure too where the guess goes far. A few collinear magnetic orders are tried wherever a moment survives, and the relaxation keeps the starting symmetry unless such an order lowers it. All this is at 0 K, for perfectly ordered crystals, without zero-point energy, spin–orbit coupling, a Hubbard U or long-range dispersion forces. Here r²SCAN relaxes each crystal first and searches its magnetic orders. r²SCANh then relaxes it again on a coarser k-mesh, and its energy is corrected to the usual mesh by the change that r²SCAN shows between the two. That leaves an error of about 2 meV per atom in an insulator, and up to 20 in a metal. Where both functionals give a crystal no moments and a gap of over 0.15 eV, and r²SCAN shows that the coarser mesh displaces its structure, that is corrected in the same way."}, "values": {"volume_Å3_per_atom": 9.67, "density_g_per_cm3": 3.2, "formation_energy_eV_per_atom": -3.059, "band_gap_eV": 7.46, "least_direct_gap_eV": 7.56, "magnetic_order": "none"}, "structure": {"cell": {"a": 9.472, "b": 8.365, "c": 5.208, "beta": 110.41}, "sites": [["Li", "4e", 0, 0.2284, 0.25], ["Al", "4e", 0, 0.5928, 0.25], ["Si", "8f", 0.2062, 0.0937, 0.7417], ["O", "8f", 0.1095, 0.4171, 0.1416], ["O", "8f", 0.1349, 0.2674, 0.7001], ["O", "8f", 0.1441, 0.016, 0.4366]], "relaxed_in": "r²SCANh", "starting_structure": "a measured one from the Crystallography Open Database", "before_relaxation": {"space_group": "C2/c", "cell": {"a": 9.462, "b": 8.392, "c": 5.221, "beta": 110.18}, "sites": [["Li", "4e", 0, 0.2253, 0.25], ["Al", "4e", 0, 0.5933, 0.25], ["Si", "8f", 0.2059, 0.0935, 0.7441], ["O", "8f", 0.1097, 0.4177, 0.1406], ["O", "8f", 0.1353, 0.2671, 0.6995], ["O", "8f", 0.1434, 0.0133, 0.4417]]}}, "measured": ["Measured at 293 K: a = 9.462 Å, b = 8.392 Å, c = 5.221 Å and β = 110.18° (Acta Crystallographica B, 1999; COD 2003129). The relaxed volume is 0.6% smaller. In the measured cell, the relaxed fractional coordinates put every atom within 0.04 Å of its measured place."], "notes_on_the_results": {"notes": ["Relaxed LiAlSi₂O₆: space group C2/c, 20 atoms in the primitive cell, 9.67 Å³ per atom, 3.20 g/cm³", "Neighbours: Li has 6 O (2 at 2.07, 2 at 2.25 and 2 at 2.27 Å). Al has 6 O (2 at 1.82, 2 at 1.94 and 2 at 1.99 Å) [AlO₆ octahedron, angles 79 to 100°]. Si has 4 O at 1.59 to 1.64 Å [SiO₄ tetrahedron, angles 104 to 117°]. O1 has 1 Si at 1.64 Å, 2 Al at 1.94 and 1.99 Å and 1 Li at 2.07 Å. O2 has 1 Si at 1.59 Å, 1 Al at 1.82 Å (Si–O–Al 149°) and 1 Li at 2.27 Å. O3 has 2 Si at 1.62 and 1.63 Å (139° apart) and 1 Li at 2.25 Å. The shortest Li–Si distance is 2.86 Å, Li–Al 3.00 Å, Al–Al 3.03 Å, Si–Si 3.04 Å and Al–Si 3.10 Å.", "Formation energy: −3.059 eV per atom, from bcc Li (space group Im-3m), fcc Al (space group Fm-3m), Si (space group Fd-3m) and O₂ molecules.", "Magnetism: no moments.", "r²SCAN had relaxed the crystal to 9.74 Å³ per atom.", "Band gap (r²SCANh): 7.46 eV, indirect, from the zone-boundary point k = (1, 0, 0) to Γ. The least direct gap is 7.56 eV, at Γ. On this structure r²SCAN's gap is 6.53 eV, and its least direct gap is 6.63 eV. Here k is in the reciprocal axes of the conventional cell."]}, "run_times": {"this_calculation": ["r²SCAN single point, 2 runs (20 atoms): 5 s (18 k-points) and 24 s (48 k-points, spin-polarised) on 4 vCPUs (Intel Xeon).", "r²SCAN single point, 2 runs (20 atoms, 224 k-points): 4 s each on 16 vCPUs (AMD EPYC).", "r²SCAN relaxation (20 atoms, 48 k-points, 6 steps): 10 s on 16 vCPUs (AMD EPYC).", "r²SCANh relaxation (20 atoms, 18 k-points, 4 steps): 66 s on 16 vCPUs (Intel Xeon).", "r²SCAN single point with band energies (20 atoms, 48 k-points, bands at 105 k-points): 5 s on 16 vCPUs (AMD EPYC).", "r²SCAN single point with band energies (20 atoms, 48 k-points, bands at 10 k-points): 10 s on 4 vCPUs (Intel Xeon).", "r²SCANh single point with band energies (20 atoms, 36 k-points, bands at 1 k-point): 34 s on 16 vCPUs (AMD EPYC).", "Together these used 35 vCPU-minutes."]}}